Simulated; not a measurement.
{"film": "amorphous In–Ga–Zn oxide (In:Ga:Zn = 2:1:1)", "defect": "an oxygen vacancy", "method": "Plane-wave PAW DFT in VASP 6.6.1, with the potentials In_d, Ga_d_GW, Zn, O and H, at 450 eV, in a periodic amorphous cell of about 72 metal atoms, made self-consistent at the one k-point (¼, ¼, ¼). Each run begins with a rough one in PBEsol, which in a charged cell gives a BRMIX warning, as it starts from neutral atoms. Every run is a single point at a structure that r²SCAN relaxed in our DFT code, in a cell that a learned potential had quenched. A defect's structure is a minimum from a search about one site. It needn't be the lowest there, nor its charge the stable one. The cell has one defect for about 100 O, and a uniform background cancels any charge. Its O are matched to the perfect film's by the least movement, which also names any vacant site, and a distance from the defect is from the nearest of that site and its H. r²SCAN and LAK are meta-GGAs, and HSE06 is a screened hybrid. A shift is a core electron's binding energy, as XPS sees it, less its element's mean in the perfect cell. An initial-state shift has no hole, and is that of the depth of r²SCAN's 1s level, for the metals too. A shift with the hole comes from the cost in total energy of taking an electron from one atom's O 1s, In 3d, Ga 2p or Zn 2p shell and out of the cell, while the valence electrons relax, without spin, and the atoms and the other core electrons are held. That cost less the 1s level's depth is set against its mean over eight O, or two atoms of that metal, drawn at random from the perfect cell, and the difference is added to the initial-state shift. A defect's cell is aligned with the perfect one on the levels of the half of the atoms that lie furthest from the defect. The atoms described are any hydroxyl's O, the nearest metal to any H on metal and, where electrons are trapped, the nearby metal or pair of metals whose spheres gain most s electrons in r²SCAN. Beside an H, those must also match the metals that hold the electrons in our DFT code. If that leaves no O or no metal, the most changed one is added, which is that within 4 Å whose 1s level the defect moves most, up or down. In, Ga and Zn count as bonded to O within 2.65, 2.35 and 2.5 Å, and to H within 2.45, 2.2 and 2.25, and H to O within 1.3.", "film's_making": "The film is modelled by 8 cubic, periodic and stoichiometric cells of 171 atoms, with no surface and no hydrogen of their own. A learned potential cooled each from a melt, at 10 K/ps from 1,900 to 700 K, at no pressure. r²SCAN relaxed the cells to zero pressure, though a cube keeps a shear stress of about 1 GPa, and aged them: it put a vacancy (neutral, and +2) or a proton at each O, or a hydride beside each metal atom, relaxed, undid that and relaxed again, and kept any form that was over 0.04 eV lower with no O–O or metal–metal bond. A wider search can still find lower ones. A sputtered or ALD film isn't made so, and its structure may differ.", "known_errors": "An initial-state shift can have the wrong sign beside a defect: in our first 450 or so defects, r²SCAN's hole added 0.4 to 1.0 eV at a hydroxyl, and took 0.3 to 1.0 eV from a metal with trapped electrons, 0.2 ± 0.1 from a hydride's metal and 0.1 ± 0.2 from an O beside a vacancy. Beside a charged defect that was alone, with no free carriers, the shifts would be roughly 0.2 eV higher for each positive charge and lower for each negative one, which can be 100% of them, and that isn't added. The few drawn atoms leave the zero of the shifts with a hole unsure by about 0.04 eV, or 8% of a shift of 0.5 eV. In five defects' cells, a cutoff of 600 eV or four k-points moved r²SCAN's shifts by at most 0.01 eV, or 2% of their mean size. Between gases, such shifts were within about 5% of those of PySCF with all electrons, though each metal had only two or three gases. No larger cell was tried, and no second code has repeated a film.", "lab_check": "Against hydroxyls' measured O 1s shifts in eight crystalline hydroxides and oxyhydroxides, r²SCAN's were 14% (0.16 eV) off on average, mostly too small, which passes our bar of 25%. LAK's and HSE06's were 12% off. In amorphous InGaZnO₄, ZnGa₂O₄ and ZnAl₂O₄, seven separations of O 1s from a metal's line, less the same in that metal's own oxide, were 92% (0.23 eV) off in r²SCAN, which misses that bar, though the sources themselves scatter by 0.1 to 0.3 eV. The shifts of metal–metal bonds in GaSe and InSe had the right sign and were 33% too small, but are too few for a test. No shift at a vacancy or a hydride was checked.", "series": "XPS shifts: oxygen vacancies in amorphous In–Ga–Zn oxide (In:Ga:Zn = 2:1:1)", "cell": {"name": "cell 7, site 111", "atoms_with_no_defect": "In36 Ga18 Zn18 O99", "side_Å": 13.11, "film's_density_g/cm³": 6.1}, "charge": "0", "metals_about_the_vacant_site_in_the_perfect_film": "In3Zn", "atoms_within_4_Å_of_the_defect_or_described_below,_by_their_numbers_in_this_cell,_xyz_in_Å": "the vacant site: 0.00 0.00 0.00; In 23: -0.69 1.43 -0.93; In 27: -1.34 -0.38 1.48; Zn 61: 1.21 -0.58 -1.63; In 24: 1.92 0.19 1.72; O 106: 0.10 0.93 2.47; O 139: 2.63 0.07 -0.32; O 166: -0.30 -2.36 1.62; O 169: 0.41 0.77 -2.83; O 158: 0.39 -2.65 -1.36; O 83: 1.60 2.51 -0.83; O 147: -2.71 0.90 -1.39; O 118: -2.27 -2.23 -0.35; O 164: -0.88 3.15 0.46; Ga 38: -0.75 -3.23 0.03; O 79: 2.54 -1.76 1.68; O 111: -3.25 0.68 1.70; Ga 53: 0.89 3.72 0.38; O 136: -1.62 -1.43 -3.24; O 107: -0.66 3.12 -2.34; Ga 36: 3.44 1.67 -1.04", "about_this_form": ["In r²SCAN this form's highest filled level lies 0.3 to 0.7 eV under the conduction edge. "], "atoms": [{"line": "O 1s of atom 139", "is": "the most changed O within 4 Å", "neighbours_(and_how_many_O_each_metal_has)": "Ga at 1.94 Å (5 O), Zn at 2.04 Å (4 O), Zn at 2.13 Å (4 O), In at 2.16 Å (4 O)", "from_the_defect_Å": 2.65, "in_the_perfect_film": "Ga at 1.88 Å (5 O), Zn at 2.08 Å (4 O), Zn at 2.10 Å (5 O), In at 2.15 Å (5 O)", "moved_from_there_Å": 0.18, "initial-state_shift_in_r²SCAN_eV": 0.53, "of_which_the_change_from_the_perfect_film_eV": 0.55, "shift_with_the_hole_eV": {"r²SCAN": 0.26, "LAK": 0.22, "HSE06": 0.25}}, {"line": "In 3d of atom 27", "is": "a metal with a share of the trapped electrons", "neighbours": "O at 2.18, 2.20, 2.22 and 2.23 Å; nearest metal In at 3.09 Å", "from_the_defect_Å": 2.04, "in_the_perfect_film": "O at 2.17, 2.17, 2.17, 2.17, 2.19 and 2.59 Å; nearest metal In at 3.19 Å", "moved_from_there_Å": 0.16, "s_electrons_gained_in_r²SCAN": 0.1, "initial-state_shift_in_r²SCAN_eV": 0.56, "of_which_the_change_from_the_perfect_film_eV": 0.2, "shift_with_the_hole_eV": {"r²SCAN": -0.22, "LAK": -0.2, "HSE06": -0.28}}, {"line": "In 3d of atom 23", "is": "a metal with a share of the trapped electrons", "neighbours": "O at 2.14, 2.19, 2.22, 2.29 and 2.53 Å; nearest metal Zn at 2.85 Å", "from_the_defect_Å": 1.84, "in_the_perfect_film": "O at 2.11, 2.11, 2.13, 2.17, 2.18 and 2.43 Å; nearest metal Zn at 2.91 Å", "moved_from_there_Å": 0.3, "s_electrons_gained_in_r²SCAN": 0.09, "initial-state_shift_in_r²SCAN_eV": 0.19, "of_which_the_change_from_the_perfect_film_eV": 0.5, "shift_with_the_hole_eV": {"r²SCAN": -0.56, "LAK": -0.57, "HSE06": -0.65}}], "other_atoms_within_4_Å": {"columns": "the atom (and its neighbours), its distance from the defect in Å, its initial-state shift in r²SCAN, and the change in that from the perfect film, in eV", "rows": ["Zn 61 (4 O, was 5 O) 2.11 0.61 0.57", "In 24 (4 O, was 5 O) 2.58 0.53 0.47", "O 106 (In2Ga) 2.64 0.35 0.36", "O 166 (In3Ga) 2.88 0.21 0.08", "O 169 (In2GaZn) 2.96 -0.20 0.17", "O 158 (InGa2Zn) 3.00 0.72 0.19", "O 83 (In2Ga2) 3.09 -0.17 0.09", "O 147 (In3Zn) 3.17 -0.06 -0.17", "O 118 (InGaZn, was In2GaZn) 3.20 0.03 -0.20", "O 164 (In2Ga) 3.30 0.00 -0.10", "Ga 38 (4 O) 3.32 0.29 -0.06", "O 79 (In2Zn) 3.52 -0.44 0.24", "O 111 (In2Zn2) 3.73 0.40 -0.19", "Ga 53 (4 O) 3.85 -0.11 0.00", "O 136 (InGaZn) 3.89 -0.02 -0.04", "O 107 (In3) 3.95 -0.42 0.00", "Ga 36 (5 O) 3.97 0.08 0.17"]}, "initial-state_shifts_in_r²SCAN_of_the_cell's_98_O": {"mean_change_from_the_perfect_film_of_the_13_within_4_Å_eV": 0.07, "greatest_eV": {"here": 0.89, "at_the_same_sites_in_the_perfect_film": 0.89}, "number_over_+0.8_eV": {"here": 3, "at_the_same_sites_in_the_perfect_film": 2}}, "mean_seconds_for_one_hole_on_16_vCPUs,_with_the_last_two_starting_from_r²SCAN's_orbitals": {"the start in PBEsol": 262, "r²SCAN": 447, "LAK": 603, "HSE06": 2712}, "run_times": ["r²SCAN ground state, with core levels and field gradients, in VASP, 2 runs (170 to 171 atoms): 644 to 690 s each on 16 vCPUs (AMD EPYC, Intel Xeon).", "single points with a core hole in r²SCAN, then LAK, then HSE06, in VASP, 3 runs (170 atoms): 3,339 to 4,469 s each on 16 vCPUs (AMD EPYC).", "LAK ground state, with core levels and field gradients, in VASP (170 atoms): 1,019 s on 16 vCPUs (AMD EPYC).", "HSE06 ground state, with core levels and field gradients, in VASP (170 atoms): 2,341 s on 16 vCPUs (AMD EPYC)."]}